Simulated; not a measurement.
{"subject": "Segregation of Cl in place of Al to the coincidence interface of RuAl(110) with Ti(0001)", "series": ["Guests in place of Al at the coincidence interface of RuAl(110) with Ti(0001), in which the guest changes", "Cl in place of Al at the interfaces of RuAl (CsCl type), in which the other material or the faces that meet changes"], "method": "Plane-wave PAW r²SCAN, at a cutoff of 450 eV, with no spin–orbit coupling, zero-point energy or entropy. The periodic cell has 192 sites and one guest for every 1.26 nm² of the interface, 9.9 Å from its images. Its size is fixed, and its second interface, whose atoms are held, is 12.8 Å away across the RuAl. The learned potential PET-MAD proposed forms at the interface from 80 starts. r²SCAN relaxed 17 of those forms, mostly the likeliest to be lowest. The perfect crystal, in a cell of 128 sites, was searched likewise. Throughout, the perfect crystal included, the guest replaces one Al atom. It may prefer another sort of site, which isn't compared here. A guest beside a vacancy wasn't tried, and a large one may lie lower there. Nor was it tried on the sites of the Ti or inside that, where it may lie lower. Relaxations ran to 0.015 eV/Å, looser than the program's default, on 3 k-points with a Gaussian smearing of 0.25 eV. Each energy is a single point on 20 k-points, at a smearing of 0.15 eV, with a search for lower electronic states, extrapolated to no smearing. In those the program solves a few k-points and interpolates to the rest, which isn't its default, and the search's trials take a coarser mesh. The other cells' meshes are about as dense. The other methods are such single points on r²SCAN's lowest structures, scaled to their own volume of RuAl: PBEsol (390 eV, lengths × 0.9975) and RPBE (390 eV, lengths × 1.0131). Neighbours are an element's atoms up to 1.25 times as far as its nearest. A Bader charge is left out where the program warned that the basins are ill-defined. A segregation energy is a form's energy less that of the guest's lowest form in the perfect crystal, so a negative one means that the interface binds it. Whether the guest would dissolve or precipitate isn't tested.", "known_errors": "In our tests on 6 cases at interfaces, twice the area moved the lowest segregation energy by 0.04 eV on average (8% of the mean size, and at most 0.11 eV), and the change in the work of separation by 0.07 eV on average (8% of the mean size, and at most 0.18 eV). Harder searches on other potentials found a form over 0.05 eV lower, in the bulk or at the interface, in none of 20 random cases, and on the faces in 4 of 20. None of those tests had a compound wire or SiO2. ", "lab_check": "Too few measurements could be compared to pass or fail our segregation energies at interfaces. Against the only one, a loosely measured enthalpy at Al's interface with Al₂O₃, r²SCAN bound the guest too weakly, by 57% of the measured size.", "clean_interface": {"method": "r²SCAN", "surface_cells_of_wire_and_partner": [10, 18], "angle_between_their_shortest_lattice_vectors_deg": 5.3, "wire_strain_percent": 0, "partner_principal_strains_percent": [-2.2, -4.2], "wire_thickness_A": 12.8, "partner_thickness_A": 9.5, "wire_atoms_in_a_full_layer": 20, "wire_atoms_added_at_the_interface": 0, "wires_outer_layers": [{"atoms": 20, "spacing_from_the_partners_first_layer_A": 2.24}], "pairs_across_the_interface": {"Al-Ti": {"shortest_A": 2.73, "within_3.37_A": {"pairs_per_nm2": 25.4, "mean_A": 2.95}}, "Ru-Ti": {"shortest_A": 2.46, "within_3.67_A": {"pairs_per_nm2": 31.8, "mean_A": 2.91}}}, "work_of_separation_J_m2": 4.82, "work_of_parting_one_layer_within_the_wire_J_m2": 4.22, "found_by": "learned potentials' searches over translations and the number of the wire's formula units, with the lowest forms relaxed in r²SCAN. The orientation and termination were chosen, and the interface was kept sharp."}, "in_the_perfect_crystal": [{"form": "in place of Al", "r²SCAN": {"site_without_the_guest": {"neighbours": "8 Ru at a mean 2.58 Å and 6 Al at a mean 2.98 Å", "Voronoi_volume_A3": 13.3}, "guest_to_neighbours_A": {"Ru": [2.41, 2.42, 2.42, 2.42, 2.57, 2.59, 2.59, 2.61], "Al": [3.09, 3.1, 3.1, 3.11, 3.11, 3.11]}, "guest_Voronoi_volume_A3": 12.6, "largest_move_of_the_host_A": 0.17, "guest_Bader_charge_e": -0.54, "guest_Hirshfeld_moment_muB": 0.0}, "PBEsol": {"guest_Hirshfeld_moment_muB": 0.0}, "RPBE": {"guest_Hirshfeld_moment_muB": 0.0}}], "at_the_interface": [{"form": "in place of Al, 0.4 Å from the plane", "such_places_per_nm2": 0.79, "r²SCAN": {"site_without_the_guest": {"neighbours": "6 Ru at a mean 2.58 Å, 4 Ti at a mean 3.04 Å and 4 Al at a mean 2.95 Å", "Voronoi_volume_A3": 14.2}, "guest_off_that_site_A": 0.91, "guest_to_neighbours_A": {"Ru": [2.33, 2.37], "Ti": [2.33, 2.35, 2.55], "Al": [3.12, 3.14, 3.38, 3.82, 3.88]}, "guest_Voronoi_volume_A3": 14.4, "largest_move_of_the_host_A": 0.26, "guest_Hirshfeld_moment_muB": 0.0, "segregation_energy_eV": -1.23}, "PBEsol": {"guest_Hirshfeld_moment_muB": 0.0}, "RPBE": {"guest_Hirshfeld_moment_muB": 0.0}}, {"form": "in place of Al, 0.5 Å from the plane", "such_places_per_nm2": 0.79, "r²SCAN": {"site_without_the_guest": {"neighbours": "6 Ru at a mean 2.57 Å, 3 Ti at a mean 2.91 Å and 4 Al at a mean 2.94 Å", "Voronoi_volume_A3": 14.0}, "guest_off_that_site_A": 0.87, "guest_to_neighbours_A": {"Ru": [2.32, 2.38], "Ti": [2.33, 2.39, 2.53], "Al": [3.08, 3.16, 3.37, 3.74]}, "guest_Voronoi_volume_A3": 14.3, "largest_move_of_the_host_A": 0.29, "guest_Hirshfeld_moment_muB": 0.0, "segregation_energy_eV": -1.21}}, {"form": "in place of Al, 0.3 Å from the plane", "such_places_per_nm2": 0.79, "r²SCAN": {"site_without_the_guest": {"neighbours": "6 Ru at a mean 2.58 Å, 4 Ti at a mean 3.04 Å and 4 Al at a mean 2.95 Å", "Voronoi_volume_A3": 14.2}, "guest_off_that_site_A": 0.98, "guest_to_neighbours_A": {"Ti": [2.31, 2.34, 2.59], "Ru": [2.34, 2.35], "Al": [3.14, 3.16, 3.38, 3.84, 3.92]}, "guest_Voronoi_volume_A3": 14.4, "largest_move_of_the_host_A": 0.18, "guest_Hirshfeld_moment_muB": 0.0, "segregation_energy_eV": -1.21}}, {"form": "in place of Al, 0.6 Å from the plane", "such_places_per_nm2": 0.79, "r²SCAN": {"site_without_the_guest": {"neighbours": "6 Ru at a mean 2.56 Å, 3 Ti at a mean 2.88 Å and 4 Al at a mean 2.93 Å", "Voronoi_volume_A3": 13.7}, "guest_off_that_site_A": 0.77, "guest_to_neighbours_A": {"Ti": [2.35, 2.38, 2.74], "Ru": [2.36, 2.36, 2.74, 2.87, 2.93], "Al": [2.79, 3.41, 3.44, 3.47]}, "guest_Voronoi_volume_A3": 13.8, "largest_move_of_the_host_A": 0.19, "guest_Hirshfeld_moment_muB": 0.0, "segregation_energy_eV": -1.18}}, {"form": "in place of Al, 0.5 Å from the plane", "such_places_per_nm2": 0.79, "r²SCAN": {"site_without_the_guest": {"neighbours": "6 Ru at a mean 2.57 Å, 3 Ti at a mean 2.98 Å and 4 Al at a mean 2.95 Å", "Voronoi_volume_A3": 14.3}, "guest_off_that_site_A": 0.94, "guest_to_neighbours_A": {"Ru": [2.33, 2.37, 2.9], "Ti": [2.39, 2.4, 2.52], "Al": [2.74]}, "guest_Voronoi_volume_A3": 14.5, "largest_move_of_the_host_A": 0.16, "guest_Hirshfeld_moment_muB": 0.0, "segregation_energy_eV": -1.16}}, {"form": "in place of Al, 0.3 Å from the plane", "such_places_per_nm2": 0.79, "r²SCAN": {"site_without_the_guest": {"neighbours": "6 Ru at a mean 2.57 Å, 3 Ti at a mean 2.92 Å and 4 Al at a mean 2.94 Å", "Voronoi_volume_A3": 14.0}, "guest_off_that_site_A": 1.06, "guest_to_neighbours_A": {"Ti": [2.29, 2.35, 2.68], "Ru": [2.35, 2.35], "Al": [3.11, 3.18, 3.37, 3.84]}, "guest_Voronoi_volume_A3": 14.5, "largest_move_of_the_host_A": 0.28, "guest_Hirshfeld_moment_muB": 0.0, "segregation_energy_eV": -1.14}}, {"form": "in place of Al, 0.5 Å from the plane (the roomiest site)", "such_places_per_nm2": 0.79, "r²SCAN": {"site_without_the_guest": {"neighbours": "6 Ru at a mean 2.57 Å, 3 Ti at a mean 3.00 Å and 4 Al at a mean 2.95 Å", "Voronoi_volume_A3": 14.3}, "guest_off_that_site_A": 0.85, "guest_to_neighbours_A": {"Ti": [2.32, 2.39, 2.88], "Ru": [2.33, 2.4], "Al": [3.09, 3.25, 3.33, 3.68]}, "guest_Voronoi_volume_A3": 14.9, "largest_move_of_the_host_A": 0.24, "guest_Hirshfeld_moment_muB": 0.0, "segregation_energy_eV": -1.02}}, {"form": "in place of Al, 3.3 Å from the plane (the tightest site)", "such_places_per_nm2": 0.79, "r²SCAN": {"site_without_the_guest": {"neighbours": "8 Ru at a mean 2.60 Å and 6 Al at a mean 2.96 Å", "Voronoi_volume_A3": 13.4}, "guest_off_that_site_A": 0.44, "guest_to_neighbours_A": {"Ru": [2.29, 2.29, 2.31, 2.32, 2.84], "Al": [2.7, 3.08, 3.1, 3.1, 3.11, 3.35]}, "guest_Voronoi_volume_A3": 13.3, "largest_move_of_the_host_A": 0.16, "guest_Bader_charge_e": -0.54, "guest_Hirshfeld_moment_muB": 0.0, "segregation_energy_eV": -0.21}}], "lowest_form": {"segregation_energy_eV": {"r²SCAN": -1.23, "PBEsol": -1.15, "RPBE": -1.32}, "agreement": "The methods agree on the sign. In r²SCAN, PBEsol and RPBE the interface binds the guest. They span 0.17 eV, or 13% of the largest."}, "cohesion": {"method": "The cell is parted between its two materials by 13 Å of vacuum, with a dipole correction, and relaxed. The change in the work of separation is the guest's energy on the faces less that in its lowest form at the interface (Rice and Wang's measure), so a positive one strengthens it and a negative one embrittles it. This is ideal brittle parting, with no plasticity, and it matters only as far as the guest gathers there. r²SCAN relaxed 2 of the potential's forms on the faces. The two materials stay joined at the cell's second interface.", "lab_check": "This sort missed its lab check, of the sign of a guest's effect on adhesion. With the guest in the lowest form that counted on either face, r²SCAN (in some cases r²SCAN+rVV10) had the right sign in 12 of 13 cases where it lowers a measured adhesion, and in 6 of 11 where it raises one (3 of 11 before we found values on oxides' faces unsound, and stopped counting them). With the guest kept on the wire's face those were 9 of 13 and 9 of 11. Most of the measurements are loose, and a bare face can be far more reactive than a real one.", "doubts": ["Some of these results are doubtful; see the notes after them."], "with_the_guest_on_the_face_of_the_wire": {"form": "1.6 Å beyond the outermost plane of the face of RuAl, with one Al site left empty 1.9 Å away", "r²SCAN": {"site_without_the_guest": {"neighbours": "6 Ru at a mean 2.58 Å and 4 Al at a mean 2.97 Å"}, "guest_off_that_site_A": 1.93, "guest_to_neighbours_A": {"Ru": [2.38, 2.38]}, "largest_move_of_the_host_A": 0.2, "guest_Hirshfeld_moment_muB": 0.06, "change_in_work_function_eV": 0.05, "segregation_energy_eV": -3.76}, "PBEsol": {"guest_Hirshfeld_moment_muB": 0.0}, "RPBE": {"guest_Hirshfeld_moment_muB": 0.02}, "change_in_work_of_separation_eV_per_guest": {"r²SCAN": -2.53, "PBEsol": -1.87, "RPBE": -2.29}, "at_this_coverage": {"r²SCAN": {"J_m2": -0.32, "percent_of_the_clean_work": -6.7}}, "agreement": "The methods agree on the sign. In r²SCAN, PBEsol and RPBE it lowers the work of this parting, which isn't the easiest. They span 0.66 eV, or 26% of the largest."}, "with_the_guest_on_the_face_of_the_other_material": {"form": "1.9 Å beyond the outermost plane of the face of Ti, with one Al site left empty on the other face", "r²SCAN": {"site_without_the_guest": {"neighbours": "6 Ru at a mean 2.58 Å and 4 Al at a mean 2.97 Å"}, "guest_to_neighbours_A": {"Ti": [2.49, 2.5, 2.51]}, "largest_move_of_the_host_A": 0.21, "guest_Hirshfeld_moment_muB": 0.15, "change_in_work_function_eV": 0.01, "segregation_energy_eV": -4.91}, "PBEsol": {"guest_Hirshfeld_moment_muB": 0.03}, "RPBE": {"guest_Hirshfeld_moment_muB": 0.1}, "change_in_work_of_separation_eV_per_guest": {"r²SCAN": -3.68, "PBEsol": -2.88, "RPBE": -3.38}, "at_this_coverage": {"r²SCAN": {"J_m2": -0.47, "percent_of_the_clean_work": -9.7}}, "agreement": "The methods agree on the sign. In r²SCAN, PBEsol and RPBE it lowers the work of separation of the interface. They span 0.80 eV, or 22% of the largest."}, "notes_on_the_results": {"doubts": ["In r²SCAN, PBEsol and RPBE, on the faces, the cell without the guest is magnetic, and the guest can change its moments.", "The clean RuAl parts more easily within itself, so this isn't where the joint would break, and its own atoms may also gain by staying on the other face."]}}, "structure": {"about": "The lowest form at the interface, relaxed in r²SCAN, in Å, from the guest outwards. The interface is normal to z.", "cell": [[8.948, 4.218, 0.0], [-2.983, 12.655, 0.0], [-0.149, -0.954, 22.234]], "atoms": "Cl 0.00 0.00 0.00; Ru -1.43 1.71 -0.68; Ti 1.50 -0.61 1.67; Ti -1.54 -0.43 1.72; Ru 1.51 1.69 -0.68; Ti 0.12 1.97 1.61; Ru 1.49 -2.61 -0.58; Ru -1.52 -2.60 -0.65; Al -2.98 -0.43 -0.82; Al 2.98 -0.44 -0.88; Ru -1.41 -0.43 -2.84; Ru 1.47 -0.44 -2.87; Ti -0.20 -2.93 1.41; Al 0.04 1.70 -2.92; Ti -2.75 2.05 1.40; Ti 3.00 1.71 1.35; Al 0.01 -2.56 -2.84; Al 0.09 3.78 -0.87; Ti -0.08 -1.35 3.90; Ti 1.55 1.01 3.84; Ti -1.32 1.22 3.87; Ti -3.06 -2.67 1.34; Ti 2.62 -3.11 1.52; Al -2.94 1.67 -2.85; Al 2.99 1.67 -2.88; Ti 4.31 -0.80 1.52; Ti -4.36 -0.22 1.64; Al -0.03 -4.67 -0.90; Ru -4.40 1.75 -0.59; Ru 4.46 1.68 -0.68; Ti -1.10 4.47 1.50; Ti 1.70 4.26 1.56; Al -2.96 -2.52 -2.88; Al 2.99 -2.54 -2.84; Al -2.90 3.80 -0.91; Al 3.06 3.81 -0.83; Ru -1.45 3.79 -2.89; Ru 1.55 3.80 -2.86; Al 0.02 -0.43 -5.01; Ti 2.77 -1.58 3.93; Ti -2.96 -1.14 3.95; Ru 4.50 -2.53 -0.53; Ru -4.44 -0.42 -2.86; Ti 0.34 3.58 3.91; Ru 4.49 -0.43 -2.89; Ru -1.47 1.69 -4.97; Ru 1.53 1.69 -4.98; Ti -1.75 -3.66 3.76; Ti 1.07 -3.92 3.81; Al 2.98 -4.64 -0.85; Al -3.01 -4.63 -0.90; Ru 1.51 -4.65 -2.88; Ru -1.49 -4.66 -2.90; Ru -1.47 -2.54 -4.97; Ru 1.51 -2.54 -4.95; Ti -1.85 -5.26 1.49; Al -2.94 -0.43 -4.96; Ti 0.90 -5.53 1.53; Ti -4.10 1.43 3.88; Al 2.98 -0.43 -4.98; Ti 4.37 0.79 3.78; Ti -2.45 3.73 3.84; Ti 3.14 3.30 3.88; Ru -1.45 5.88 -0.55; Ru 1.54 5.90 -0.53; Ti -3.85 4.68 1.50; Al 0.04 3.80 -5.00; Ru -4.45 3.79 -2.89; Al 0.04 5.89 -2.83; Ti 1.35 -0.69 6.37; Ti 5.39 -3.41 1.59; Ti 0.12 1.90 6.30; Ti -1.48 -0.46 6.39; Al 0.02 -4.65 -5.01; Ru -4.44 1.69 -4.95; Ti 3.87 -4.19 3.88; Ru 4.50 1.69 -4.97; Al -2.95 3.80 -5.01; Ru -1.48 -6.76 -0.56; Ti -0.28 -2.97 6.28; Al 3.01 3.80 -5.00; Ti 0.65 6.80 1.62; Ru 4.49 -4.64 -2.87; Ti 2.96 1.69 6.27; Ru 4.49 -2.54 -4.95; Ti -2.67 2.15 6.30; Al 3.02 5.91 -2.83; Ru -1.48 -0.43 -7.09; Al 0.03 1.68 -7.07; Ru 1.51 -0.43 -7.10; Ti -0.80 6.11 3.89; Al 0.03 -6.76 -2.84; Ti 2.05 5.86 3.92; Ti -0.61 -6.30 3.83; Al -2.97 -4.64 -5.01; Al 3.00 -4.64 -5.00; Al 0.01 -2.54 -7.07; Ti 3.40 6.51 1.58; Ti -3.13 -2.77 6.25; Ti 2.55 -3.21 6.31; Ti 4.17 -0.90 6.34; Ti -5.25 3.98 3.90; Ti -4.32 -0.22 6.40; Al -2.95 1.69 -7.06; Ti -1.00 4.54 6.31; Ru -1.46 5.90 -4.95; Ru 1.52 5.91 -4.94; Ti 1.83 4.26 6.37; Al 3.02 1.68 -7.08; Al -2.97 -6.76 -2.83; Ti -3.39 -6.03 3.89; Al 2.99 -2.54 -7.05; Al -2.97 -2.54 -7.07; Ru -1.46 3.80 -7.11; Ru 1.52 3.79 -7.10; Ru -4.44 -0.43 -7.09; Ti 0.85 -5.52 6.26; Ru 4.49 -0.43 -7.09; Ti -1.96 -5.32 6.29; Ru -1.47 -6.75 -4.95; Al 3.02 8.01 -0.86; Ru -1.47 -4.65 -7.10; Ru 1.51 -4.65 -7.11; Ti -5.45 2.42 6.35; Ti 1.44 0.94 8.56; Ti -3.78 4.79 6.28; Ti -1.42 1.13 8.64; Ti -0.11 -1.37 8.82; Ti 5.35 -3.41 6.32; Al 0.02 -0.43 -9.18; Al 0.03 5.90 -7.05; Ru -4.45 3.79 -7.11; Ti 0.27 3.47 8.61; Ti 0.70 6.88 6.30; Ti 2.77 -1.53 8.81; Ti -3.00 -1.20 8.81; Ti -1.70 -3.67 8.53; Ru -1.45 1.69 -9.18; Ru 1.53 1.69 -9.20; Ti 1.18 -3.90 8.61; Ti 4.34 0.75 8.52; Ru 1.49 -2.54 -9.18; Al -2.96 5.90 -7.05; Al -2.96 -0.43 -9.19; Ru -1.49 -2.55 -9.21; Al 3.00 -0.43 -9.19; Al 3.01 5.90 -7.05; Ti -2.49 3.75 8.60; Ti -4.20 1.36 8.68; Ti 3.08 3.22 8.75; Al 3.00 8.01 -5.01; Al 0.03 3.80 -9.23; Al -2.97 -6.76 -7.05; Ru -4.44 1.69 -9.16; Al 0.01 -4.65 -9.23; Ru 4.50 1.68 -9.22; Al -2.95 3.80 -9.23; Al 3.02 3.80 -9.21; Ti 3.99 -4.11 8.68; Ru 4.47 -2.54 -9.16; Ti -0.50 -6.17 8.60; Ti -0.74 6.20 8.56; Ti 1.99 5.86 8.66; Al -2.97 -4.65 -9.20; Al 2.99 -4.65 -9.23; Ru 1.51 8.01 -7.11; Ti -5.19 4.09 8.68; Ru 1.35 -1.39 10.84; Ru -1.47 5.90 -9.19; Ru 1.52 5.90 -9.18; Ru -1.60 -1.38 10.84; Al -0.08 0.73 11.03; Ti -3.31 -5.93 8.75; Ru -1.60 2.83 10.70; Ru 1.39 2.88 10.74; Al 2.87 0.74 10.98; Ru -1.47 -6.76 -9.17; Al -3.05 0.72 11.07; Al -0.18 -3.50 11.01; Ru 4.30 -1.41 10.82; Ru -4.57 -1.35 10.81; Al 2.79 -3.48 11.06; Al -3.12 -3.50 10.97; Ru -4.59 2.84 10.73; Al -0.12 4.96 11.03; Ru 1.34 -5.59 10.71; Ru -1.66 -5.65 10.76; Al 2.91 4.96 11.07; Al -3.14 4.95 11.04; Al 3.00 8.01 -9.22; Ru 1.35 7.08 10.73; Al -3.17 -7.70 11.08"}, "run_times": ["relaxations with the learned potential PET-MAD, which propose the guest's sites, 3 runs (128 to 192 atoms): 68 to 486 s each on 16 vCPUs (AMD EPYC).", "r²SCAN relaxation, 23 runs (128 to 192 atoms): 93 to 1,350 s each on 8 vCPUs (AMD EPYC, Intel Xeon).", "r²SCAN single point, with a search for lower electronic states, in the DFT code, 2 runs (128 to 192 atoms): 162 to 1,565 s each on 16 vCPUs (AMD EPYC).", "r²SCAN single point, with a search for lower electronic states, in the DFT code, 2 runs (128 to 192 atoms): 29 to 59 s each on one H200.", "PBEsol stresses of the perfect crystal, for its lattice, in the DFT code (2 atoms): 5 s on 16 vCPUs (AMD EPYC).", "PBEsol single point, with a search for lower electronic states, in the DFT code, 6 runs (128 to 192 atoms): 21 to 52 s each on one H100.", "RPBE stresses of the perfect crystal, for its lattice, in the DFT code (2 atoms): 5 s on 16 vCPUs (AMD EPYC).", "RPBE single point, with a search for lower electronic states, in the DFT code (128 atoms): 20 s on one H200.", "RPBE single point, with a search for lower electronic states, in the DFT code, 5 runs (128 to 192 atoms): 21 to 42 s each on one H100.", "r²SCAN single point, with a search for lower electronic states, in the DFT code, 10 runs (192 atoms): 55 to 79 s each on one H100.", "PBEsol single point, with a search for lower electronic states, in the DFT code (192 atoms): 1,778 s on 16 vCPUs (Intel Xeon).", "RPBE single point, with a search for lower electronic states, in the DFT code (192 atoms): 605 s on 16 vCPUs (AMD EPYC).", "r²SCAN relaxation (192 atoms): 27 s on one H200.", "r²SCAN relaxation, 3 runs (192 atoms): 46 to 55 s each on one H100."]}